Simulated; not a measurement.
{"formula": "Sr2ScNpO6", "space_group": "P2_1/c", "property": "Bader charges", "method": {"name": "r²SCAN+U (U = 1 eV on Np), with Bader's analysis of the density", "program": "our DFT code", "known_error": "In our tests on over 100 crystals, our DFT code's and VASP's mean charges of an element differed by 0.01 e in the median, and by about 0.3 e at most, in perchlorates, where our DFT code's match a calculation with all the electrons."}, "notes": ["A Bader charge is not an oxidation state: in a salt it's usually smaller, and in an alloy it also counts how the atoms share the space.", "Our own script averages the atoms' charges, and gives any maximum of the density on a bond between two like atoms of a non-metal or metalloid to those atoms.", "The values leave out spin–orbit coupling.", "The remaining notes are on the crystal's structure and ground state.", "The ground state's moments on neptunium are the spins alone, without the orbital moments that spin–orbit coupling brings. The real moments on neptunium, and their order, may be quite different, or they may vanish.", "With spin–orbit coupling a gap in r²SCAN+U is usually too narrow, so it needn't be nearer the real one than the gap without.", "r²SCAN+U can choose the wrong magnetic order, or give one to a crystal that really has none."], "caution": "The crystal's structure or ground state is in some doubt; see the notes after the results.", "structure": {"cell": {"a": 5.855, "b": 5.887, "c": 10.144, "beta": 125.41}, "sites": [["Sr", "4e", 0.2421, 0.0356, 0.7493], ["Sc", "2a", 0, 0, 0], ["Np", "2d", 0.5, 0, 0.5], ["O", "4e", 0.1666, 0.2109, 0.4585], ["O", "4e", 0.2427, 0.7103, 0.4564], ["O", "4e", 0.3315, 0.0231, 0.2486]], "relaxed_in": "r²SCAN+U (U = 1 eV on Np)", "starting_structure": "a calculated one from the Alexandria database"}, "values": {"mean_charges_e": {"Sr": 1.62, "Sc": 2.1, "Np": 2.63, "O": -1.33}, "mean_basin_volumes_Å3": {"Sr": 16.6, "Sc": 8.4, "Np": 14.6, "O": 14.4}}, "ground_state": {"method": "r²SCAN+U", "program": "our DFT code", "energy_above_hull_meV_per_atom": 0, "magnetic_order": "antiferromagnetic"}, "notes_on_the_results": {"notes": ["The remaining notes are on the crystal's structure and ground state.", "The ground state's band edges weren't searched for again with spin–orbit coupling, so its gap with that may be too wide."]}, "run_times": {"this_property": ["Our DFT code, r²SCAN+U single point with Bader charges (40 atoms, 80 k-points, spin-polarised): 3.6 min on 16 vCPUs (Intel Xeon)."]}}